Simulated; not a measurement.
{"formula": "FeSi4As4", "space_group": "P1", "property": "point defect", "of": {"defect": "Fe vacancy"}, "method": {"name": "r²SCAN supercell at one k-point, searched from several starting structures in PBEsol, corrected for its size, and set against HSE06's band edges", "program": "VASP 6.6.1, with our DFT code for the band edges and the permittivity, and pydefect 0.10.1 for the correction"}, "notes": ["Charges from +2 to −2 were calculated, in a supercell of 54 atoms whose images lie 9.8 Å apart. There, at one mean-value k-point, away from Γ, VASP relaxed 15 defect structures with PBEsol, and then, with r²SCAN, the best at each charge that the defect held. A relaxation stops, often at its first step in the second functional, once it is predicted to gain under 4 meV more in the first or 8 meV in the second, and that gain is counted. One that runs out of steps may have up to 50 meV left. The size correction (after Kumagai and Oba) uses a static permittivity of 18 to 21 by axis.", "The remaining notes are on the crystal's structure and ground state.", "r²SCAN puts the magnetic metals Cr, Fe and Co too low in energy beside many of their compounds, so one that has been made can seem unstable, most of all where that element is among its competing phases.", "The gap in r²SCAN is typically 20 to 30% too narrow, by our tests."], "caution": "Some of these results are doubtful; see the notes after them.", "values": {"host_band_gap_eV": 1.75, "stable_charges": [0, -1, -2], "transition_levels": [{"charges": "0/-1", "above_valence_band_eV": 1.3, "below_conduction_band_eV": 0.44}, {"charges": "-1/-2", "above_valence_band_eV": 1.56, "below_conduction_band_eV": 0.19}], "formation_energy_with_fermi_level_at_valence_band_top_eV": {"+2": 2.41, "+1": 2.25, "0": 2.24, "-1": 3.54, "-2": 5.1}, "formation_energy_with_fermi_level_in_mid_gap_eV": 2.24, "growth_for_these_energies": {"favours_the_defect": "most", "chemical_potentials_from_elements_at_0_K_eV": {"Fe": -0.54}, "in_equilibrium_with": ["the phases into which the crystal would decompose, in its place", "solid SiAs₂ from the Materials Project", "solid FeSi₂ from the Materials Project", "solid SiAs (structure by analogy)"]}, "opposite_growth": {"chemical_potentials_from_elements_at_0_K_eV": {"Fe": -0.33}, "in_equilibrium_with": ["the phases into which the crystal would decompose, in its place", "solid SiAs₂ from the Materials Project", "solid FeSi₂ from the Materials Project", "solid FeAs₂ from the Materials Project"], "adds_to_formation_energy_eV": 0.21}, "unpaired_electrons": {"0": 0, "-1": 1, "-2": 0}, "capture_of_a_carrier": {"charge_before": -1, "captures": "hole", "zero_phonon_line_eV": 1.3, "relaxation_energy_eV": 0.14, "mean_phonon_energy_meV": 27, "huang_rhys_factor": 5.0, "classical_barrier_to_nonradiative_capture_eV": 2.48, "emission_peak_if_radiative_eV": 1.16, "emission_width_at_300_K_eV": 0.21}}, "structure": {"cell": {"a": 5.073, "b": 5.781, "c": 6.3, "alpha": 85.16, "beta": 68.42, "gamma": 70.17}, "sites": [["Fe", "1a", 0, 0, 0], ["Si", "1a", 0.2402, 0.3536, 0.4351], ["Si", "1a", 0.3345, 0.6206, 0.8926], ["Si", "1a", 0.6936, 0.7943, 0.2132], ["Si", "1a", 0.8551, 0.98, 0.7082], ["As", "1a", 0.1617, 0.0223, 0.3142], ["As", "1a", 0.3335, 0.2321, 0.7744], ["As", "1a", 0.6372, 0.4163, 0.1194], ["As", "1a", 0.7621, 0.6573, 0.5694]], "relaxed_in": "r²SCAN", "starting_structure": "a calculated one from the Alexandria database"}, "ground_state": {"method": "r²SCAN", "program": "our DFT code", "energy_above_hull_meV_per_atom": 82, "magnetic_order": "none"}, "notes_on_the_results": {"notes": ["Aligned by the mean electrostatic potential, HSE06's valence-band top lies 0.50 eV below r²SCAN's, and its conduction-band bottom 0.06 eV above r²SCAN's, whose gap is 1.18 eV with the supercell's settings. Unless it is said below, a deep level stays put while those edges move, so its depth changes by that edge's shift.", "No positive state was found to be stable in the gap (though the crossing (+1/0) lies only 0.01 eV inside the valence band).", "At a charge of 0, its 3 nearest Si (at first 2.25 Å away) move by up to 0.2 Å outwards and 0.2 Å inwards, and its 3 nearest As (at first 2.43 to 2.48 Å away) move about 0.05 Å outwards. At a charge of −1, with one unpaired electron, its 3 nearest Si (at first 2.25 Å away) move by up to 0.1 Å outwards and 0.2 Å inwards, and its 3 nearest As (at first 2.43 to 2.48 Å away) move about 0.05 Å outwards. At a charge of −2, its 3 nearest Si (at first 2.25 Å away) move about 0.1 Å inwards, and its 3 nearest As (at first 2.43 to 2.48 Å away) move about 0.05 Å outwards.", "These energies put the crystal 82 meV per atom above its competing phases of other formulas, so it is taken as level with them, which narrows the chemical potentials' range or fixes them.", "At a charge of −1 the defect can capture a hole from the valence-band top, which frees 1.30 eV. The atoms then move, by 1.8 amu^½ Å in mass-weighted distance, and give 0.14 eV to phonons, so the emission peaks at 1.16 eV. By the forces that set off that motion, the phonons' mean energy is 27 meV, and so the Huang–Rhys factor is 5.0. That makes the band 0.14 eV wide at half its height in the cold, and 0.21 eV at 300 K. The two states' parabolas cross 2.5 eV up, which is the classical barrier to capture without light. Any error in HSE06's gap passes into these energies. Stiff modes rule the phonons' mean energy, so the Huang–Rhys factor is a lower bound. In our tests in GaN, this method's emission peaks were 0.15 to 0.9 eV too low.", "That near the conduction-band bottom, and at so high a charge, (−1/−2) may not lie in the gap at all, given the error of the correction for the cell's size.", "No growth is in equilibrium with so unstable a crystal. Its own atoms' chemical potentials are on average 0.08 eV higher than those that are used, and one element's may be many times that, which would shift the formation energies, but not the levels.", "At a charge of +2 and +1, where it isn't stable, the last carriers may be the band's own, which only so small a cell holds near the defect. HSE06 may make the gap of a non-magnetic compound of Fe far too wide, as it does pyrite's by over 1 eV, so levels may lie nearer one edge or both than is given. The edges' error also passes into the formation energies of charged states, and of those with a shallow or localised carrier."], "on_the_method": {"known_error": "This sort of defect wasn't checked systematically, but donors' levels deeper than 0.1 eV were 0.4 eV from measured ones on average, and anion vacancies' 0.6 eV; formation energies were 0.5 eV off for Schottky and Frenkel pairs, nearly all in halides, and a like calculation of neutral oxygen vacancies was 0.8 eV off."}}, "run_times": {"this_property": ["Our DFT code, r²SCAN single point (9 atoms, 75 k-points): 14 s on 4 vCPUs (AMD EPYC).", "Our DFT code, HSE06 single point with band energies (9 atoms, 120 k-points, bands at 8 k-points): 4.3 min on 16 vCPUs (AMD EPYC).", "Our DFT code, r²SCAN single point with band energies (9 atoms, 150 k-points, bands at 4 k-points): 14 s on 4 vCPUs (AMD EPYC).", "Our DFT code, r²SCAN DFPT Γ-point phonons, permittivity and Born charges with their ground state (9 atoms, 150 k-points, further k-points of its own for the field's response): 55 s on 16 vCPUs (AMD EPYC).", "pydefect, finite-size charge corrections, 17 runs: 2 s each on 4 vCPUs (AMD EPYC), summing to 34 s.", "Its runs, timed or not, include those on the perfect crystal, and any on an element, but not those behind its hull of competing phases."]}}